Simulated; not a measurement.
{"formula": "YbIr2", "space_group": "Fd-3m", "property": "band gap", "method": {"name": "HSE06, without phonons or spin–orbit coupling", "program": "dft", "known_error": "In our tests HSE06 closed several narrow gaps, of up to 0.3 eV, and an optical one of 0.75 eV. A zero can also be false where the real crystal has a lower symmetry."}, "notes": ["The remaining notes are on the crystal's structure and ground state.", "r²SCAN binds trivalent Yb too weakly, by about 0.6 eV for each Yb atom beyond its usual error, and divalent YbCl₂ by 0.4, in our tests against measurement. It also puts Yb's filled 4f levels too high, which narrows the gap of a compound of divalent Yb or closes it."], "caution": "The crystal's structure or ground state is in some doubt; see the notes after the results.", "structure": {"origin_choice": 2, "cell": {"a": 7.498}, "sites": [["Yb", "8a", 0.125, 0.125, 0.125], ["Ir", "16d", 0.5, 0.5, 0.5]], "relaxed_in": "r²SCAN", "starting_structure": "a measured one from the Crystallography Open Database"}, "values": {"band_gap_eV": 0.0}, "ground_state": {"method": "r²SCAN", "program": "dft", "energy_above_hull_meV_per_atom": 0, "band_gap_eV": 0.0, "band_gap_with_spin_orbit_eV": 0.0, "magnetic_order": "antiferromagnetic"}, "notes_on_the_results": {"notes": ["The remaining notes are on the crystal's structure and ground state.", "DFT often gives a metal weak moments that the real one lacks, so this one's may not be real.", "Spin–orbit coupling takes the ground state's density of states at the Fermi level from 1.95 to 2.89 per eV per atom. So large a change may come from a sharp peak, and is then unreliable.", "Spin–orbit coupling takes the ground state's largest spin moment from 0.43 to 0.23 μB."]}, "run_times": {"this_property": ["HSE06 single point with band energies (12 atoms, 108 k-points, bands at 10 k-points, spin-polarised): 19 min on 16 vCPUs (AMD EPYC)."]}}